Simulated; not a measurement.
{"step": "MoH2(EtCp)2* + O* → MoH2(cyclo[C(CH2CH2)CHCHCHCH])(EtCp)* + OH*", "covered_by": "O*, 16 in the cell, or 9.1 a nm²", "abbreviations": {"EtCp": "ethylcyclopentadienyl, C7H9"}, "face": "Mo(110)", "about": "Part of a network of reactions for the thermal atomic layer deposition of Mo on itself. The slab was cut from the crystal at rev-vdW-DF2's lattice (a = 3.149 Å), and is 6.7 Å thick, with its lowest 50% of atoms held. In rev-vdW-DF2's tests of this slab with Cl, CO and an adatom, a finer k-mesh than the energies' moved an energy of adsorption by up to 0.03 eV (1.5%), a wider cell (where the site was the same) by 0.02 eV (0.8%), and more held layers by 0.02 eV (0.9%), where the percentages are of those energies' mean size. ", "method": "Plane-wave PAW DFT in our DFT code. rev-vdW-DF2 made the structures and vibrations, from starts that learned potentials proposed, and r²SCAN+rVV10, optB88-vdW and RPBE are single points on those structures. optB88-vdW is close kin to rev-vdW-DF2, so their agreement shows little. RPBE has no dispersion, so it binds large fragments too weakly, to the slab and to each other. A star marks what is adsorbed. Energies are electronic, with no zero-point energy unless they say so. PET-MAD ran with D3 dispersion. The slab is Mo100, with its lowest 50 atoms held, in a cell of 1.75 nm² by 25 Å, with a dipole correction. Its k-mesh is 2×2 shifted for structures and 3×3 for energies, which are extrapolated from a Gaussian smearing of 0.2 eV. Each energy had a search for lower electronic states. rev-vdW-DF2's also tested for a magnet, and the other methods have spin only where it found one. In a bond or a structure the slab's atoms are marked (s) and the layer's (l), and z is from the slab's highest atom under the layer alone. Atoms count as bonded within 1.22 times the sum of their covalent radii plus 0.1 Å, and hollows of different stacking aren't told apart. Wavenumbers are with the slab held still, so by the reduced mass the stretch of a bond to one of its atoms is too low, by up to about half where that atom is much the lighter. The layer is held still too, so the stretch of a heavy atom's bond to one of its light atoms can be several times too low. The layer's copies are spectators, and whatever the equation names is added to them. Every structure has that same count, which stay whole on the slab but are arranged anew, and its energy is taken against the layer alone, as its own search arranged it, which needn't be the lowest way. What is added can squeeze the spectators into the rest of a small cell, which can cost more than on a wide face at this coverage. Only a metal atom that is added, bare or in a complex, may bond to spectators, and not if one of its ligands is their like. Any other bond to one counts as another species, and so as another step. Whether such a layer would form, or last at a process's temperature, isn't tested here. Each reactant and product is at its lowest found, in a cell of its own with the whole layer. But MoH2(EtCp)2* was sought by landing the free molecule, so a lower form may lie behind a barrier. A path may pass through such a form, and the values still count from the given one.", "the_layer_alone_in_rev-vdW-DF2": {"copies_by_their_bonds": {"O to 3 Mo": 15, "O to 4 Mo": 1}}, "search": "The learned potential PET-MAD began 18 scans and 40 guesses with the bonds half made, tried tops in 112 further arrangements of the spectators, and refined the lowest. DFT tried 2 of its lowest paths, and a lower one may exist. Moves between sites, of the spectators too, are taken to be faster than the step.", "known_errors": ["Against 15 barriers of small molecules on Ru, Rh, Ir and NiAl, derived from measurements (three are those of functionals that match molecular beams, one of them RPBE), the mean absolute error was 0.41 eV (46% of the mean size) in rev-vdW-DF2, 0.50 (55%) in r²SCAN+rVV10, 0.35 (39%) in optB88-vdW and 0.16 (18%) in RPBE. On average rev-vdW-DF2 put the 7 from the gas 0.56 eV (77%) too low, the 5 splittings on the surface 0.29 eV (31%) too low and the 3 recombinations 0.28 eV (22%) too high. In rev-vdW-DF2, 29 differences between them of over 0.2 eV (0.87 on average) were 58% off, and 86% had the right sign. So rev-vdW-DF2 missed our pass mark (0.2 eV and 25%, with differences under 50% off and 85% right in sign). RPBE met it. Trends between faces are barely tested. No measured case had a halogen, a precursor or a large ligand, or was on Mo or a silicide.", "In all 26 whole reactions that were checked against tabulated enthalpies (of metal halides, carbonyls and RuO₄), all four methods put the way from the gaseous precursor to the film too far uphill, by a mean 1.6 to 1.9 eV a molecule (47% to 57% of the mean size). Their spread doesn't show this error, and how it's shared among the steps is unknown.", "That check is of clean faces. Among spectators only two values were checked, water's binding among O on Ru and CO's barrier to burning among O on Rh (with 0.44 of a layer, against the measured 0.5), and the mean absolute error was 0.18 eV (20% of the mean size) in rev-vdW-DF2, 0.33 (37%) in r²SCAN+rVV10, 0.18 (21%) in optB88-vdW and 0.27 (30%) in RPBE. These are too few for a pass.", "A lower arrangement may exist. A fragment that is no step's reactant has seldom had such a start.", "Of 161 random states and tops on covered faces, a search twice as long from another seed found one lower by over 0.1 eV for 29 (18%), by 1.12 eV at most, and only a higher one for 25. It found one for 1 of the 2 that had none.", "In 14 random cases with no spin in the narrower cells, VASP's r²SCAN+rVV10 gave the saddles' heights over their two ends within 0.008 eV of this program's on average (1.0% of their mean size), and 0.04 eV at worst."], "outcome": "The top is a saddle that was converged on DFT's forces, with a negative curvature along its mode. DFT relaxations from its two sides gave the structures before and after it. Those could stop at 0.05 eV/Å, so either may be a shelf and no true minimum.", "top_above_the_reactants_eV": {"covered": {"rev-vdW-DF2": 2.47, "r²SCAN+rVV10": 2.54, "optB88-vdW": 2.57, "RPBE": 3.02, "range": "0.55 eV, 21% of their mean size (0.10 eV without RPBE)"}, "clean": {"rev-vdW-DF2": 2.28, "r²SCAN+rVV10": 2.36, "optB88-vdW": 2.32, "RPBE": 2.55}}, "rise_of_the_top_from_the_clean_face_eV": {"rev-vdW-DF2": 1.92, "r²SCAN+rVV10": 1.93, "optB88-vdW": 2.0, "RPBE": 2.64, "range": "0.72 eV, 34% of their mean size (0.08 eV without RPBE)", "signs": "agree"}, "rates": {"about": "By transition-state theory, at kT/h over the highest in free energy of the top and the two sides, with no tunnelling, diffusion or count of equivalent paths. Where two fragments meet, a constant is per site, and is to be multiplied by both coverages. The adsorbate's atoms vibrate harmonically on a rigid slab, with imaginary modes and those under 50 cm⁻¹ raised to that, which understates the entropy of what is loosely bound. They leave out the layer's own vibrations and the entropy of its arrangements. The products apart have no energy here, so no rise to them is counted.", "°C": [200, 300, 400], "forward": {"rev-vdW-DF2_zero_point_change_to_the_top_eV": -0.13, "rev-vdW-DF2_prefactor_over_the_top_at_300_°C_per_s": "1.4e+11", "log10_rate_constant_per_s": {"rev-vdW-DF2": [-13.7, -9.4, -6.4], "r²SCAN+rVV10": [-14.5, -10.0, -6.9], "optB88-vdW": [-14.8, -10.3, -7.1], "RPBE": [-19.6, -14.3, -10.5], "range": [5.9, 4.9, 4.1], "range_without_RPBE": [1.1, 0.9, 0.7]}}}, "in_rev-vdW-DF2": {"apart": {"MoH2(EtCp)2*": "Mo to 4 Mo; C to 1 Mo (×2); C to 2 Mo (×2); C to 3 Mo; H to 2 Mo; H to 1 Mo", "O*": "O to 3 Mo"}, "along_the_path": {"before": {"eV_against_the_top_on_the_structures_mesh": -1.97, "parting_C2–H5_Å": 1.1, "forming_H5–O36_Å": 3.12, "bonded": "Mo to 4 Mo; C to 1 Mo (×4); H to 1 Mo (×3); C to 2 Mo (×2); O to 3 Mo"}, "top": {"eV_against_the_top_on_the_structures_mesh": 0.0, "parting_C2–H5_Å": 1.48, "forming_H5–O36_Å": 1.2, "bonded": "Mo to 4 Mo; C to 1 Mo (×6); H to 1 Mo (×4); C to 2 Mo; O to 3 Mo"}, "after": {"eV_against_the_top_on_the_structures_mesh": -1.22, "parting_C2–H5_Å": 2.83, "forming_H5–O36_Å": 0.98, "bonded": "Mo to 4 Mo; C to 2 Mo (×3); C to 1 Mo (×4); H to 1 Mo (×3); O to 3 Mo"}}, "at_the_top": {"bonds_to_the_slab_Å": {"Mo1–Mo(s)": [2.72, 2.76, 2.79, 3.44], "C2–Mo(s)": [2.69], "H5–Mo(s)": [2.01], "C6–Mo(s)": [2.41], "H8–Mo(s)": [1.95], "C9–Mo(s)": [2.5], "C10–Mo(s)": [2.31], "C12–Mo(s)": [2.33], "C14–Mo(s)": [2.3], "C16–Mo(s)": [2.46, 2.66], "H34–Mo(s)": [1.92], "H35–Mo(s)": [1.87], "O36–Mo(s)": [2.09, 2.13, 2.2]}, "own_bonds_Å": {"C2–C6": 1.53, "C6–H8": 1.21, "C6–C9": 1.49, "Mo1–C10": 2.37, "C9–C10": 1.5, "Mo1–H11": 1.95, "C10–H11": 1.17, "C10–C12": 1.51, "C12–C14": 1.44, "C9–C16": 1.45, "C14–C16": 1.42, "C18–C22": 1.53, "Mo1–C25": 2.31, "C22–C25": 1.5, "Mo1–C26": 2.33, "C25–C26": 1.43, "Mo1–C28": 2.39, "C26–C28": 1.42, "Mo1–C30": 2.35, "C28–C30": 1.42, "Mo1–C32": 2.3, "C25–C32": 1.44, "C30–C32": 1.43, "Mo1–H34": 1.87, "Mo1–H35": 1.78, "H5–O36": 1.2}, "bader_charge_e": -1.63, "bader_charges_e": {"Mo1": 0.92, "C2": -0.3, "C6": -0.07, "C9": -0.18, "C10": -0.32, "C12": -0.23, "C14": -0.15, "C16": -0.21, "C18": 0.03, "C22": 0.07, "C25": -0.12, "C26": -0.13, "C28": -0.11, "C30": -0.12, "C32": -0.16, "O36": -1.07}, "work_function_eV": {"the_layer_alone": 5.62, "with_it": 4.48}, "wavenumbers_cm-1": "1365i 48 62 71 97 115 128 141 146 177 187 214 224 238 241 264 284 299 322 326 331 356 366 369 418 428 483 487 507 522 544 562 583 589 619 645 654 744 768 795 803 812 824 827 833 848 858 869 890 893 934 951 964 970 1007 1015 1017 1034 1040 1047 1052 1055 1063 1065 1120 1135 1166 1187 1203 1222 1226 1241 1244 1275 1286 1295 1308 1342 1345 1370 1373 1382 1390 1393 1430 1444 1455 1461 1517 1566 1613 1811 2260 2861 2915 2916 2937 2953 2995 3013 3025 3057 3074 3109 3120 3139 3146 3180", "to_the_nearest_spectators_Å": ["H17–O(l) 2.12", "H29–O(l) 2.15", "H35–O(l) 2.28"], "structure_Å": "Mo1 0.00 0.00 2.10; C2 2.94 -4.87 2.34; H3 2.32 -5.60 2.89; H4 3.86 -4.66 2.92; H5 3.73 -5.98 1.77; C6 2.13 -3.58 2.20; H7 1.49 -3.39 3.09; H8 1.18 -3.81 1.50; C9 2.82 -2.31 1.85; C10 2.16 -0.96 1.92; H11 1.49 -0.98 2.87; C12 3.33 0.00 1.96; H13 3.22 1.03 2.31; C14 4.55 -0.74 2.14; H15 5.50 -0.34 2.49; C16 4.25 -2.12 1.97; H17 4.95 -2.92 2.21; C18 2.16 2.56 4.44; H19 2.23 2.67 3.34; H20 1.51 3.37 4.80; H21 3.16 2.72 4.85; C22 1.62 1.19 4.85; H23 2.36 0.40 4.63; H24 1.49 1.17 5.95; C25 0.29 0.84 4.23; C26 -0.60 1.73 3.55; H27 -0.39 2.76 3.28; C28 -1.81 1.04 3.26; H29 -2.69 1.46 2.81; C30 -1.67 -0.30 3.71; H31 -2.42 -1.09 3.59; C32 -0.39 -0.43 4.32; H33 -0.01 -1.32 4.82; H34 -0.37 -1.71 1.46; H35 1.22 1.21 1.63; O36 4.34 -6.87 1.24; Mo(s) -1.41 -1.02 0.00; Mo(s) -2.20 1.56 -0.03; Mo(s) 1.30 -0.88 -0.22; Mo(s) 0.48 1.71 -0.02; Mo(s) 2.99 -6.00 -0.10; Mo(s) 2.07 -3.52 -0.21; Mo(s) 4.07 -0.81 -0.10; Mo(s) 4.84 -3.41 -0.28; Mo(s) 4.03 -8.58 -0.10; Mo(s) 5.75 -5.98 -0.10; O(l) 6.08 -4.28 1.04; O(l) -3.71 0.73 1.07; O(l) 0.80 3.39 1.10"}}, "notes": ["Some of the clean face's values are from a cell of another width."], "doubts": ["Some of these results are doubtful; see the notes after them."], "notes_on_the_results": {"doubts": ["MoH2(EtCp)2* has a ring that lies on the surface, and holds its Mo by only one carbon, so it's well on the way to splitting.", "MoH2(EtCp)2* on the clean face has a ring that lies on the slab, and holds its Mo by only one carbon, so it's well on the way to splitting.", "On PET-MAD 36 of 112 starts of MoH2(EtCp)2* on the clean face broke up, so it may split as it lands. Its state is only the lowest that stayed whole."]}, "run_times": ["a search for a fragment's layers with the learned potential PET-MAD (137 atoms): 3,365 s on 16 vCPUs (AMD EPYC).", "anneals by molecular dynamics, and relaxations with a learned potential, and not DFT (116 atoms): 121 s on one shared H100.", "relaxations with a learned potential, and not DFT (116 atoms): 2 s on one shared H100.", "rev-vdW-DF2 relaxation of a slab in our DFT code, 4 runs (116 atoms): 97 to 156 s each on 16 vCPUs (AMD EPYC).", "rev-vdW-DF2 single point on a slab in our DFT code, with a search for lower electronic states, 3 runs (116 atoms): 46 to 705 s each on 16 vCPUs (AMD EPYC).", "a search for a fragment's poses with the learned potential PET-MAD (135 atoms): 2,221 s on 16 vCPUs (Intel Xeon).", "a search for a step's saddles with the learned potential PET-MAD, 2 runs (136 to 152 atoms): 3,177 to 3,680 s each on 16 vCPUs (AMD EPYC, Intel Xeon).", "a search for a fragment's poses among spectators with the learned potential PET-MAD (151 atoms): 2,558 s on 16 vCPUs (Intel Xeon).", "rev-vdW-DF2 search for a saddle and its ends in our DFT code, with the learned potential PET-MAD choosing the steps (152 atoms): 2,873 s on 16 vCPUs (Intel Xeon).", "r²SCAN+rVV10 single point on a slab in our DFT code, with a search for lower electronic states, 2 runs (116 to 152 atoms): 399 to 618 s each on 16 vCPUs (AMD EPYC, Intel Xeon).", "optB88-vdW single point on a slab in our DFT code, with a search for lower electronic states, 2 runs (116 to 152 atoms): 96 to 235 s each on 16 vCPUs (AMD EPYC, Intel Xeon).", "RPBE single point on a slab in our DFT code, with a search for lower electronic states, 2 runs (116 to 152 atoms): 96 to 112 s each on 16 vCPUs (AMD EPYC).", "a run of our DFT code that needed more memory (152 atoms): 579 s on 16 vCPUs (Intel Xeon).", "rev-vdW-DF2 single point on a slab in our DFT code, with a search for lower electronic states (152 atoms): 582 s on 32 vCPUs (Intel Xeon).", "rev-vdW-DF2 force constants of an adsorbate by finite differences in our DFT code, 6 runs (152 atoms): 1,940 to 4,456 s each on 16 vCPUs (AMD EPYC, Intel Xeon)."]}